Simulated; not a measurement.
{"formula": "Sr2Ga3Al", "space_group": "P-6m2", "property": "optical response and colour of a metal", "method": {"name": "r²SCAN", "program": "dft", "known_error": "In our tests on 21 metals, its reflectance near 633 nm missed the measured one by 4 percentage points in the median, but by 19 to 28 in copper, TiN and AuAl₂, and in an earlier test by 38 in VN."}, "notes": ["The spectrum is that of independent particles, without local fields or spin–orbit coupling. The free electrons' damping isn't calculated, but taken as 0.1 eV. The transitions between bands are smeared by 0.1 eV, and their lifetimes, which would smooth peaks and dips, are left out.", "A reflectance is a flat surface's at normal incidence, and the colour is that of its mirror reflection in daylight. They and ε are means over polarisations. The film is free-standing and has that mean ε, and the sunlight is AM1.5G. The sphere is far smaller than the wavelength, and a value for a range is a mean over photon energy. The dip is the lowest clear local minimum from 390 to 750 nm, and its place is only rough.", "The lowest plasmon is taken as the first energy at which ε₁ rises through zero with an ε₂ under 2, or under 5 if that zero is sharp. The strongest peak of energy loss can lie far higher. Over 8 eV ε₁ often grazes zero, so the plasmon can be many eV wide, and another zero could have counted. Its energy hasn't been tested against measurement."], "values": {"unscreened_plasma_energy_of_free_electrons_eV": 3.68, "least_unscreened_plasma_energy_over_polarisations_eV": 2.55, "polarisation_of_plasmon_and_onset": "across c", "lowest_plasmon_eV": 11.68, "interband_onset_eV": null, "reflectance_percent": {"450 nm": 38, "550 nm": 38, "633 nm": 52, "650 nm": 52}, "permittivity_at_633_nm": {"ε1": -2.7, "ε2": 14}, "dip_in_reflectance": {"wavelength_nm": 510, "reflectance_percent": 29}, "interband_ε2": {"0.5 eV": 18, "0.75 eV": 20, "1 eV": 16, "1.25 eV": 10, "1.5 eV": 21, "2 eV": 12, "3 eV": 15, "5 eV": 6.2}, "plasmonic_quality_−ε1/ε2_at_633_nm": 0.2, "colour_CIELAB": {"L*": 70, "a*": 16, "b*": 4, "C*": 16}, "sunlight_absorbed_by_an_opaque_piece_percent": 52, "daylight_through_a_10_nm_film_percent": 45, "width_of_hyperbolic_range_eV": 0.0, "absorption_of_a_small_sphere_in_water_um2_per_um3": {"400 to 700 nm": 16, "700 to 1350 nm": 5.2}, "mean_interband_ε2_from_800_to_2500_nm": 17}, "structure": {"cell": {"a": 4.351, "c": 9.605}, "sites": [["Sr", "2g", 0, 0, 0.2471], ["Ga", "1c", "1/3", "2/3", 0], ["Ga", "1d", "1/3", "2/3", 0.5], ["Ga", "1e", "2/3", "1/3", 0], ["Al", "1f", "2/3", "1/3", 0.5]], "relaxed_in": "r²SCAN", "starting_structure": "a calculated one from the Materials Project"}, "ground_state": {"method": "r²SCAN", "program": "dft", "energy_above_hull_meV_per_atom": 3, "magnetic_order": "none"}, "notes_on_the_results": {"notes": ["The free electrons' plasma energy is 3.68 eV (4.1 across c and 2.6 along c). The plasmon is given for light polarised across c, where the crystal conducts best. That polarisation's ε₁ first rises through zero at 1.22 eV, but with an ε₂ of 16 that is too damped to count as a plasmon. The lowest zero that is sharp, or has little loss, is the plasmon at 11.68 eV. By axis, the lowest plasmons are: none under 8 eV (a zero at 1.22 eV is too damped) across c and 0.78 eV along c.", "Up to 8 eV, the mean ε₂ of the transitions between bands has local peaks of 20 at 0.7 eV, 20 at 1.6 eV and 15 at 3.0 eV. For light polarised across c, the ε₂ of the transitions between bands is already over 1 at 0.3 eV, the lowest energy that is looked at, so no onset is given. A clear window, in which it stays under 1 just above the plasmon, is looked for only where the plasmon lies under 5 eV.", "At 633 nm, by axis, ε is −6.3 + 15i across c and 4.3 + 11i along c. Depending on the polarisation, it reflects 59% across c and 39% along c, a contrast of 20 points.", "Between 0.5 and 5 eV, a small sphere of it in water absorbs with its most prominent peak at 2.24 eV, where its cross-section for each volume is 26 μm² per μm³ and ε is −1.8 + 7.5i for the polarisation that absorbs most. By 5 eV that cross-section has risen further, to 100. The sphere's plasmon needs ε₁ near −3.5 and a small ε₂.", "From 3.00 eV to 4.94 eV, ε₁ is negative for one polarisation and positive for another, and that is the widest of several such stretches. But to count as hyperbolic it has to be larger in size than ε₂ in both, and no such range is 0.05 eV wide. Within that stretch it comes nearest at 3.61 eV, where ε is −6.6 + 9.8i across c and 6.6 + 9.7i along c."]}, "run_times": {"this_property": ["r²SCAN single point with independent-particle optics (6 atoms, 500 k-points, 54 empty bands, k·p interpolation between the k-points): 13 min on 4 vCPUs (AMD EPYC)."]}}